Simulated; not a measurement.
{"formula": "Sr2MgGa4Ge3", "space_group": "P-4m2", "property": "plasma frequency and Fermi velocity", "method": {"name": "r²SCAN", "program": "The DFT code and BoltzTraP2 26.3.1", "known_error": "In our tests on 28 metals, its plasma frequencies missed the measured ones by 13% in the median and were mostly too high, most of all in the magnets Fe and FeSn, at 1.7 and 2.6 times the measured."}, "notes": ["BoltzTraP2 interpolated the bands from 1518 irreducible k-points. The sums over the Fermi surface are at 300 K, without spin–orbit coupling. The plasma frequency is Drude's, unscreened. All electrons are taken to have one mean free path λ, which isn't calculated. Correlations that make electrons heavier are left out."], "structure": {"cell": {"a": 4.457, "c": 11.292}, "sites": [["Sr", "2g", 0, 0.5, 0.2571], ["Mg", "1a", 0, 0, 0], ["Ga", "1c", 0.5, 0.5, 0.5], ["Ga", "1d", 0, 0, 0.5], ["Ga", "2g", 0, 0.5, 0.8592], ["Ge", "1b", 0.5, 0.5, 0], ["Ge", "2g", 0, 0.5, 0.6246]], "relaxed_in": "r²SCAN", "starting_structure": "a calculated one from the Alexandria database"}, "values": {"plasma_frequency_eV": 3.73, "rms_fermi_velocity_1e5_m_per_s": 5.36, "resistivity_times_mean_free_path_1e-16_ohm_m2": 20.9, "lowest_plasma_frequency_eV": 3.21, "highest_plasma_frequency_eV": 3.96, "resistivity_times_mean_free_path_along_best_axis_1e-16_ohm_m2": 19.7, "resistivity_times_mean_free_path_along_worst_axis_1e-16_ohm_m2": 23.6}, "ground_state": {"method": "r²SCAN", "program": "dft", "energy_above_hull_meV_per_atom": 139, "magnetic_order": "none"}, "notes_on_the_results": {"notes": ["The plasma frequency is 3.96 eV in the ab plane and 3.21 along c, with a root mean square of 3.73. On their own k-mesh, these sums have 0.42 states per eV and atom at the Fermi level.", "The resistivity times λ is 19.7 × 10⁻¹⁶ Ω m² in the ab plane and 23.6 along c, with a harmonic mean of 20.9."]}, "run_times": {"this_property": ["r²SCAN single point with band energies (10 atoms, 196 k-points, bands at 45 k-points): 19 s on 4 vCPUs (AMD EPYC).", "r²SCAN single point with band energies, 8 runs (10 atoms, 196 k-points): from 10 s (bands at 105 k-points) to 51 s (bands at 1,518 k-points) on 16 vCPUs, summing to 3.8 min.", "BoltzTraP2, band interpolation and Boltzmann transport, 5 runs (10 atoms, 5 bands): from 3 s (45 irreducible k-points) to 21 s (1,518 irreducible k-points) on 4 vCPUs (Intel Xeon), summing to 46 s.", "Together these used 65 vCPU-minutes."]}}